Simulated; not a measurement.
{"formula": "Cs3Rb3AlF8", "space_group": "R-3m", "property": "Bader charges", "method": {"name": "r²SCAN, with Bader's analysis of the density", "program": "our DFT code", "known_error": "In our tests on over 100 crystals, our DFT code's and VASP's mean charges of an element differed by 0.01 e in the median, and by about 0.3 e at most, in perchlorates, where our DFT code's match a calculation with all the electrons."}, "notes": ["A Bader charge is not an oxidation state: in a salt it's usually smaller, and in an alloy it also counts how the atoms share the space.", "Our own script averages the atoms' charges, and gives any maximum of the density on a bond between two like atoms of a non-metal or metalloid to those atoms.", "Electrons between the atoms, as in an electride, count as an atom's unless the density has a maximum there.", "The remaining notes are on the crystal's structure and ground state.", "Without a U, r²SCAN can turn an insulating oxide or halide with moments into a metal.", "r²SCAN can give a metal moments that are too large, or that the real one lacks, and can choose the wrong order."], "caution": "The crystal's structure or ground state is in some doubt; see the notes after the results.", "values": {"mean_charges_e": {"Cs": 0.82, "Rb": 0.86, "Al": 2.63, "F": -0.9}, "mean_basin_volumes_Å3": {"Cs": 38.5, "Rb": 29.1, "Al": 3.1, "F": 16.4}, "electrons_outside_the_atoms_per_formula_unit": 0.46}, "structure": {"cell": {"a": 7.927, "c": 20.193}, "sites": [["Cs", "9d", 0.5, 0, 0.5], ["Rb", "9e", 0.5, 0, 0], ["Al", "3a", 0, 0, 0], ["F", "6c", 0, 0, 0.2572], ["F", "18h", 0.1093, 0.8907, 0.052]], "relaxed_in": "r²SCAN", "starting_structure": "a calculated one from the Alexandria database"}, "ground_state": {"method": "r²SCAN", "program": "our DFT code", "energy_above_hull_meV_per_atom": 49, "magnetic_order": "ferromagnetic", "kind_of_order_is_decided_in_this_method": false}, "notes_on_the_results": {"notes": ["The density has maxima away from the nuclei, whose 0.46 electrons per formula unit belong to no atom.", "The basins leave out 8% of the cell, where the density is under 0.001 electrons per bohr³ or belongs to no atom.", "The remaining notes are on the crystal's structure and ground state.", "The magnetic order is undecided, since no order with opposed spins was tried.", "The ground state's Fermi level lies about 1.1 eV above a gap of about 4.7 eV, with 1 electron between them for every 15 atoms."]}, "run_times": {"this_property": ["Our DFT code, r²SCAN single point with Bader charges (15 atoms, 320 k-points, spin-polarised): 57 s on 16 vCPUs (Intel Xeon)."]}}